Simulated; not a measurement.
{"formula": "CaAgF5", "space_group": "P-1", "property": "magnetic ground state among collinear orders", "method": {"name": "r²SCAN", "program": "dft", "known_error": "On insulators without a U in our tests, it told rightly whether a magnet has a net moment or is an antiferromagnet in 124 of 135, missed measured ordered moments by 0.4 μB on average, and gave an order to 9 of 22 that really have none. Its competing phases and elements may have used one too. Put on one zero, their energies agreed within 0.13 meV per atom in nine of ten, but about one magnetic run in fifty ended in another state."}, "notes": ["The moments are spins alone, and a site's is that within a sphere whose radius is about 0.4 of its atom's shortest bond.", "A label such as Ag1 counts that element's sites, in the structure's order."], "caution": "Some of these results are doubtful; see the notes after them.", "values": {"magnetic_order": "antiferromagnetic", "kind_of_order_is_decided_in_this_method": false, "net_moment_μB_per_formula_unit": 0.0, "site_moments_μB": {"Ag1": [0.97, -0.97], "F1": [0.15, -0.15], "F3": [0.15, -0.15], "F4": [0.15, -0.15]}, "list_of_orders": [{"order": "the ground state's order (spins opposed in all of the Ag1–Ag1 pairs at 5.64 Å, none at 5.81 Å and all at 7.97 Å)", "energy_meV_per_magnetic_atom": -8.6}, {"order": "spins opposed in none of the Ag1–Ag1 pairs at 5.64 Å, all at 5.81 Å and none at 7.97 Å", "energy_meV_per_magnetic_atom": -8.5}, {"order": "spins opposed in all of the Ag1–Ag1 pairs at 5.64 Å, none at 5.81 Å and none at 7.97 Å", "energy_meV_per_magnetic_atom": -7.2}, {"order": "spins opposed in none of the Ag1–Ag1 pairs at 5.64 Å, all at 5.81 Å and all at 7.97 Å", "energy_meV_per_magnetic_atom": -7.1}, {"order": "parallel spins", "energy_meV_per_magnetic_atom": 0}]}, "structure": {"cell": {"a": 5.639, "b": 5.812, "c": 7.967, "alpha": 107.95, "beta": 95.84, "gamma": 110.07}, "sites": [["Ag", "1a", 0, 0, 0], ["Ag", "1g", 0, 0.5, 0.5], ["Ca", "2i", 0.4634, 0.228, 0.7636], ["F", "2i", 0.1171, 0.8868, 0.7627], ["F", "2i", 0.2172, 0.3749, 0.6156], ["F", "2i", 0.2545, 0.8933, 0.1275], ["F", "2i", 0.3062, 0.3511, 0.038], ["F", "2i", 0.3083, 0.761, 0.4704]], "relaxed_in": "r²SCAN", "starting_structure": "a calculated one from the Materials Project"}, "ground_state": {"method": "r²SCAN", "program": "dft", "energy_above_hull_meV_per_atom": 77}, "notes_on_the_results": {"notes": ["A second start reached a lower form with another magnetic state, so the kind of order isn't decided.", "By their coarse meshes of k-points, the list's energies can be several meV off.", "Started from a learned potential's guess instead, DFT relaxes the crystal into another form, with space group P-1 and 13.68 Å³ per atom, which is 22 meV per atom lower, and which the energy above the hull doesn't count. That form has no moments.", "Another structure of this formula, one from the Materials Project in space group P-1 too but 13% smaller in volume, lies 13 meV per atom below the crystal.", "Spins are opposed in all of the Ag1–Ag1 pairs at 5.64 Å and in none at 5.81 Å. The spins form alternating (1 0 −1) layers, 4.8 Å apart.", "This is the lowest state found from nine collinear starts. The list's distances and energies, per magnetic atom, are from rougher runs with fewer k-points, on the structure relaxed from parallel spins. With the full k-points, and relaxed only where that promised a gain, this state lies 8.6 meV per magnetic atom below parallel spins. Relaxing this order promised next to no gain, so its structure is the one to which the parallel start relaxed. The list leaves out further states, from −1.0 up. The atoms that count as magnetic here are half of the Ag.", "Without a U, the gap in r²SCAN of a compound with moments on an open d shell can be several times too narrow."]}}